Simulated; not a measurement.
{"formula": "Sc8Fe2Zn", "space_group": "Imm2", "property": "Bader charges", "method": {"name": "r²SCAN, with Bader's analysis of the density", "program": "our DFT code", "known_error": "In our tests on over 100 crystals, our DFT code's and VASP's mean charges of an element differed by 0.01 e in the median, and by about 0.3 e at most, in perchlorates, where our DFT code's match a calculation with all the electrons."}, "notes": ["Sites are numbered by element in the order of the structure's list, and are given only where an element's atoms differ by 0.05 e or more.", "A Bader charge is not an oxidation state: in a salt it's usually smaller, and in an alloy it also counts how the atoms share the space.", "Our own script averages the atoms' charges, and gives any maximum of the density on a bond between two like atoms of a non-metal or metalloid to those atoms.", "Electrons between the atoms, as in an electride, count as an atom's unless the density has a maximum there.", "The remaining notes are on the crystal's structure and ground state.", "r²SCAN puts the magnetic metals Cr, Fe and Co too low in energy beside many of their compounds, so one that has been made can seem unstable, most of all where that element is among its competing phases.", "r²SCAN can give a metal moments that are too large, or that the real one lacks, and can choose the wrong order."], "structure": {"cell": {"a": 4.789, "b": 14.56, "c": 6.493}, "sites": [["Sc", "2a", 0, 0, 0], ["Sc", "2b", 0, 0.5, 0.2086], ["Sc", "4d", 0, 0.1607, 0.6242], ["Sc", "4d", 0, 0.2104, 0.0937], ["Sc", "4d", 0, 0.3881, 0.7813], ["Fe", "4d", 0, 0.3354, 0.3994], ["Zn", "2a", 0, 0, 0.4133]], "relaxed_in": "r²SCAN", "starting_structure": "a calculated one from the Alexandria database"}, "values": {"mean_charges_e": {"Sc": 1.16, "Fe": -3.3, "Zn": -2.72}, "charges_of_unlike_sites_e": {"Sc1": 1.16, "Sc2": 1.2, "Sc3": 1.24, "Sc4": 1.08, "Sc5": 1.16}, "mean_basin_volumes_Å3": {"Sc": 14.5, "Fe": 37.6, "Zn": 35.0}}, "ground_state": {"method": "r²SCAN", "program": "our DFT code", "energy_above_hull_meV_per_atom": 79, "magnetic_order": "antiferromagnetic"}, "run_times": {"this_property": ["Our DFT code, r²SCAN single point with Bader charges (22 atoms, 216 k-points, spin-polarised): 2.1 min on 16 vCPUs (AMD EPYC)."]}}